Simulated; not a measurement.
{"formula": "CsNpBr6", "space_group": "R-3m", "property": "band gap", "method": {"name": "HSE06, without phonons or spin–orbit coupling", "program": "dft", "known_error": "We have no test on such magnets, and in our tests on four magnetic dioxides of actinides HSE06 missed the measured gap by 0.3 eV on average."}, "notes": ["Whether the gap is direct is judged in the zone of the magnetic cell, which is twice as large as the crystal's primitive cell and folds its bands.", "Spin–orbit coupling, which is left out, splits a partly filled f shell, and may change this gap markedly.", "The remaining notes are on the crystal's structure and ground state.", "A partly filled 5f shell has several states in r²SCAN, and a calculation can end in one that is up to 0.1 eV per atom above the lowest, with another gap and another ranking of the magnetic orders.", "The ground state's moments on neptunium are the spins alone, without the orbital moments that spin–orbit coupling brings. The real moments on neptunium, and their order, may be quite different, or they may vanish.", "r²SCAN puts the filled 5f levels of neptunium too high and the empty ones too low, so the real gap may be much wider than r²SCAN's, as it was by 1.5 to 2 eV in our tests of three dioxides.", "r²SCAN+rVV10 can choose the wrong magnetic order, or give one to a crystal that really has none."], "structure": {"cell": {"a": 10.372, "c": 9.528}, "sites": [["Cs", "3a", 0, 0, 0], ["Np", "3b", 0, 0, 0.5], ["Br", "18h", 0.1203, 0.8797, 0.6658]], "relaxed_in": "r²SCAN+rVV10", "starting_structure": "a calculated one from the Open Quantum Materials Database"}, "values": {"band_gap_eV": 1.49, "gap_type": "indirect", "least_direct_gap_eV": 1.62, "band_gap_with_spin_orbit_eV": null}, "ground_state": {"method": "r²SCAN+rVV10", "program": "dft", "energy_above_hull_meV_per_atom": 46, "band_gap_eV": 0.68, "band_gap_with_spin_orbit_eV": 0.77, "magnetic_order": "antiferromagnetic"}, "notes_on_the_results": {"notes": ["HSE06 with spin–orbit coupling isn't set up here for magnets. The change that the coupling makes in r²SCAN+rVV10 would leave a gap of 1.58 eV, but what it does to this partly filled shell there needn't hold in HSE06."]}, "run_times": {"this_property": ["HSE06 single point with band energies, 2 runs (16 atoms, 12 k-points, bands at 6 k-points, spin-polarised): 18 to 20 min each on 16 vCPUs.", "PBEsol+U single point, 2 runs (16 atoms, 6 k-points, spin-polarised): 23 to 55 s each on 4 vCPUs (Intel Xeon).", "PBEsol+U search for the lowest filling of the orbitals (16 atoms, 6 k-points, spin-polarised, light settings): 5.3 min on 4 vCPUs (Intel Xeon).", "Together these used 11 vCPU-hours."]}}